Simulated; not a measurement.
{"formula": "MnSO4", "space_group": "Cmcm", "property": "relaxed structure and ground state", "method": {"name": "rVV10", "program": "VASP 6.6.1", "in_general": "The crystal is relaxed with density functional theory in VASP, a plane-wave PAW code, using rVV10, a nonlocal van der Waals functional, with spin. DFT starts from a learned potential's guess (PET-MAD or PET-OMat) where that lies near the starting structure, and from the starting structure too where the guess goes far. A few collinear magnetic orders are tried wherever a moment survives, and the relaxation keeps the starting symmetry unless such an order lowers it. All this is at 0 K, for perfectly ordered crystals, without zero-point energy, spin–orbit coupling or a Hubbard U. VASP gives the energies, forces and stresses, and our own optimiser moves the atoms and the cell, with the stress corrected for the finite cutoff.", "caveats": ["This functional's exchange is a GGA's, which makes a magnetic insulator's gap far too narrow, or closes it. In our test rev-vdW-DF2 gave NiCl₂ 1.0 eV, where HSE06 gave 4.2."]}, "notes": ["This functional's exchange is a GGA's, which makes a magnetic insulator's gap far too narrow, or closes it. In our test rev-vdW-DF2 gave NiCl₂ 1.0 eV, where HSE06 gave 4.2."], "structure": {"cell": {"a": 5.349, "b": 8.086, "c": 6.779}, "sites": [["Mn", "4a", 0, 0, 0], ["S", "4c", 0, 0.3545, 0.25], ["O", "8f", 0, 0.2546, 0.0667], ["O", "8g", 0.2311, 0.4649, 0.25]], "relaxed_in": "rVV10", "starting_structure": "a measured one from the Crystallography Open Database", "before_relaxation": {"space_group": "Cmcm", "cell": {"a": 5.267, "b": 8.046, "c": 6.848}, "sites": [["Mn", "4a", 0, 0, 0], ["S", "4c", 0, 0.35, 0.25], ["O", "8f", 0, 0.25, 0.058], ["O", "8g", 0.25, 0.469, 0.25]]}}, "values": {"volume_Å3_per_atom": 12.22, "density_g_per_cm3": 3.42, "formation_energy_eV_per_atom": -1.469, "band_gap_eV": 2.12, "least_direct_gap_eV": 2.2, "magnetic_order": "antiferromagnetic", "net_spin_moment_μB_per_formula_unit": 0.0, "largest_atomic_spin_moment_μB": 4.11}, "measured": ["Measured at an unlisted temperature: a = 5.267 Å, b = 8.046 Å and c = 6.848 Å (Neues Jahrbuch für Mineralogie. Monatshefte, page 210, 1958; COD 1538523). The relaxed volume is 1.0% larger. In the measured cell, the relaxed fractional coordinates put every atom within 0.11 Å of its measured place. One S atom's 4 nearest O in the measured crystal lie at a mean of 1.58 Å, and in the relaxed one the same atoms lie at a mean of 1.50 Å. Either the calculation or the measurement may be at fault, since published coordinates are often much less sure than the cell."], "notes_on_the_results": {"notes": ["Relaxed MnSO₄: space group Cmcm, 12 atoms in the primitive cell, 12.22 Å³ per atom, 3.42 g/cm³", "Neighbours: Mn has 6 O (2 at 2.11 and 4 at 2.24 Å) [MnO₆ octahedron, angles 80 to 100°]. S has 4 O (2 at 1.48 and 2 at 1.52 Å). O1 has 1 S at 1.48 Å and 1 Mn at 2.11 Å (S–O–Mn 135°). O2 has 1 S at 1.52 Å and 2 Mn at 2.24 Å. The shortest Mn–Mn distance is 3.39 Å.", "Formation energy: −1.469 eV per atom, from antiferromagnetic γ-Mn (space group I4/mmm, not its usual form), orthorhombic S₈ (space group Fddd) and O₂ molecules.", "Magnetism: antiferromagnetic, with no net moment. Spins are opposed in all of the Mn–Mn pairs at 3.39 Å and in none at 4.85 Å. The spins form alternating (001) layers, 3.4 Å apart. The moments within atomic spheres, whose radii are about 0.4 of each atom's shortest bond and so grow with it, are Mn ±4.11 μB.", "This is the lowest state found from nine collinear starts. On the structure relaxed from parallel spins, rougher runs with fewer k-points give the states these energies in meV per Mn, by the share of Mn–Mn pairs that are opposed: this order (all at 3.41 Å and none at 4.84 Å), −25; all at 3.41 Å and half at 4.84 Å, −24; half at 3.41 Å and half at 4.84 Å, −18.5; none at 3.41 Å and all at 4.84 Å, −15.2; parallel, 0. With each relaxed and with the full k-points, this state lies 26 meV per Mn below parallel spins. In the rougher runs, another order has nearly this one's energy, and a gap in rVV10 that is about 0.3 eV narrower. The list leaves out further states, from −14.8 up.", "Band gap (rVV10): 2.12 eV, indirect, from the zone-boundary point k = (0.5, 0.5, 0.5) to the zone-boundary point k = (0, 1, 0.5). The least direct gap is 2.20 eV, at the zone-boundary point k = (0, 1, 0.5). Here k is in the reciprocal axes of the conventional cell."]}, "run_times": {"this_calculation": ["VASP, rVV10 single point, 5 runs (12 atoms, spin-polarised): from 44 s (32 k-points, light settings) to 2.8 min (144 k-points) on 16 vCPUs (AMD EPYC), summing to 8.0 min.", "VASP, rVV10 single point, 7 runs (24 atoms, 16 k-points, spin-polarised, light settings): 56 s to 1.9 min each on 32 vCPUs, summing to 10 min.", "The learned potential PET-OMat, finite-difference Hessian to precondition DFT's relaxation, 2 runs (12 atoms): 9 s each on 4 vCPUs (AMD EPYC).", "VASP, rVV10 relaxation, 2 runs (12 atoms, spin-polarised): 3.2 min (45 k-points, 4 steps) and 8.1 min (144 k-points, 3 steps) on 16 vCPUs (AMD EPYC).", "VASP, rVV10 single point with band energies (12 atoms, 144 k-points, bands at 189 k-points, spin-polarised): 6.3 min on 16 vCPUs (AMD EPYC).", "Together these used 12 vCPU-hours."]}}